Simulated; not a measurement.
{"formula": "Rb3GaBi2", "space_group": "Ibam", "property": "spin–orbit splittings at the band edges", "method": {"name": "r²SCAN with spin–orbit coupling", "program": "dft", "known_error": "In our tests on 11 semiconductors with no atom heavier than tellurium, r²SCAN's split-off energies were typically 5% under the measured ones (in Carrier and Wei, arXiv:cond-mat/0403409), while its gaps are usually too narrow, and its spin splittings have had only one test against measurement (Sakano et al., arXiv:1205.3005)."}, "notes": ["The bands, and so the gap, were made self-consistent with spin–orbit coupling, with no atom moved.", "The remaining notes are on the crystal's structure and ground state.", "Without spin–orbit coupling, the gap in r²SCAN+rVV10 of a compound of Pb, Bi or Po can be far wider than the real one, as it is in PbTe and Bi₂Te₃.", "With spin–orbit coupling a gap in r²SCAN+rVV10 is usually too narrow, so it needn't be nearer the real one than the gap without."], "structure": {"cell": {"a": 9.004, "b": 15.251, "c": 7.511}, "sites": [["Rb", "4a", 0, 0, 0.25], ["Rb", "8j", 0.1938, 0.3278, 0], ["Ga", "4b", 0.5, 0, 0.25], ["Bi", "8j", 0.1803, 0.5906, 0]], "relaxed_in": "r²SCAN+rVV10", "starting_structure": "a calculated one, made by putting other elements into a structure from the Materials Project or the Crystallography Open Database and relaxing it with the learned potential PET-OMat"}, "values": {"r²SCAN_gap_without_the_coupling_eV": 0.34, "r²SCAN_gap_with_the_coupling_eV": 0.0}, "ground_state": {"method": "r²SCAN+rVV10", "program": "dft", "energy_above_hull_meV_per_atom": 30, "magnetic_order": "none"}, "notes_on_the_results": {"notes": ["With the coupling any gap is under 0.05 eV in this functional, so there are no band edges to tell of.", "The remaining notes are on the crystal's structure and ground state.", "Spin–orbit coupling takes the ground state's density of states at the Fermi level from 0.00 to 0.08 per eV per atom."]}, "run_times": {"this_property": ["r²SCAN single point, 2 runs (12 atoms): 12 s (3×3×3 k-mesh) and 32 s (75 k-points) on 4 vCPUs (Intel Xeon).", "r²SCAN single point with band energies (12 atoms, 48 k-points, bands at 66 k-points): 14 s on 16 vCPUs (Intel Xeon).", "r²SCAN single point with band energies (12 atoms, 48 k-points, bands at 23 k-points): 26 s on 4 vCPUs (Intel Xeon).", "r²SCAN+SOC single point with band energies (12 atoms, 32 k-points, with a search for the band edges over many further k-points): 25 s on 16 vCPUs (Intel Xeon).", "Together these used 15 vCPU-minutes."]}}